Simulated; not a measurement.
{"formula": "Cu2B2Se3S", "space_group": "C2", "property": "second-order optical susceptibility", "method": {"name": "r²SCAN perturbation theory to third order, for the electrons at low frequency with the ions held", "program": "The DFT code, with our own scripts for the figures over directions", "known_error": "In our tests on 17 crystals with gaps over 1.5 eV in r²SCAN, a main entry was typically 15% from the one measured with infrared light and at worst 3 times it, in NaNO₂, and small entries were far rougher."}, "notes": ["The response has local fields but no excitons, and keeps r²SCAN's own gap, which is about 1.7 eV on its k-mesh, though a mesh can miss the band edges.", "d is half of χ⁽²⁾, in Voigt's notation with x along a, y along b and z normal to both. Symmetry, and Kleinman's at low frequency, gives the entries that aren't listed, and all change sign in the inverted crystal.", "A powder's d is Kurtz and Perry's root mean square over orientations, which ignores phase matching. The largest d is a size, without its sign.", "Copper's filled 3d levels lie too high in r²SCAN, which often makes the gap far too narrow, so the electrons' response may be several times too large.", "The remaining notes are on the crystal's structure and ground state.", "r²SCAN puts Cu's and Ag's filled d levels too high, so such a compound's gap is typically 0.6 to 1.1 eV too narrow, and can close."], "values": {"powder_d_pm_per_V": 11.2, "largest_d_with_pump_and_harmonic_polarised_alike_pm_per_V": 15.8, "light_polarised_for_that_d": "at θ = 41° from z and φ = 62° from x", "d_pm_per_V": {"d23": 9.67, "d14": 9.37, "d16": -9.1, "d22": 0.74}, "refractive_indices_for_light_polarised": {"at θ = 78° from z and φ = 180° from x": 2.882, "along b": 2.959, "at θ = 12° from z and φ = 0° from x": 2.959}, "miller_ratio_pm_per_V": 0.025}, "structure": {"cell": {"a": 10.737, "b": 5.263, "c": 5.166, "beta": 117.81}, "sites": [["Cu", "4c", 0.1166, 0, 0.8531], ["B", "4c", 0.1214, 0.4779, 0.3818], ["Se", "2a", 0, 0.6847, 0], ["Se", "4c", 0.2494, 0.233, 0.2929], ["S", "2b", 0, 0.29, 0.5]], "relaxed_in": "r²SCAN", "starting_structure": "a calculated one from the Open Quantum Materials Database"}, "ground_state": {"method": "r²SCAN", "program": "dft", "energy_above_hull_meV_per_atom": 43, "magnetic_order": "none"}, "notes_on_the_results": {"notes": ["Miller's ratio is the powder's d over the cube of the mean linear susceptibility. The run bounds its own numerical error at 0.02 pm/V in an entry of d."]}, "run_times": {"this_property": ["r²SCAN DFPT Raman tensors and χ⁽²⁾ with their ground state (8 atoms, 5×5×5 k-mesh, 9×9×9 k-mesh for the density and further k-points of its own for the field's response): 13 s on one H100 GPU."]}}